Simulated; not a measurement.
{"formula": "CrN2", "space_group": "P-6m2", "property": "piezoelectric response", "method": {"name": "r²SCAN, from the Berry phases and stresses of strained cells, the Born charges and the vibrations at Γ, at 0 K", "program": "dft", "known_error": "In our tests of r²SCAN on three crystals like wurtzite, d₃₃ was 2 to 20% from the measured one, and a soft crystal's coefficients, or those whose electrons' and atoms' parts largely cancel, can be much further off."}, "notes": ["The coefficients are the independent ones of one domain, in Voigt's notation, with x along a and y in the plane of a and b. e is for a held strain, and d for a free crystal. Both change sign in the inverted crystal."], "caution": "The crystal's structure or ground state is in some doubt; see the notes after the results.", "values": {"largest_longitudinal_e_C_per_m2": 1.31, "largest_longitudinal_d_pC_per_N": 3.4, "largest_shear_d_pC_per_N": 6.8, "size_of_hydrostatic_d_pC_per_N": 0.0, "largest_longitudinal_g_mV_m_per_N": 17.2, "largest_thickness_coupling_k2_percent": 1.6, "largest_shear_thickness_coupling_k2_percent": 4.5, "largest_clamped_film_e31f_C_per_m2": 1.71, "largest_harvesting_figure_GPa": 15.3, "e_C_per_m2": {"e22": -1.31}, "d_pC_per_N": {"d22": -3.4}, "elastic_constants_GPa": {"C11": 557, "C12": 170, "C13": 150, "C33": 1240, "C44": 253}}, "structure": {"cell": {"a": 2.707, "c": 3.678}, "sites": [["Cr", "1a", 0, 0, 0], ["N", "2h", "1/3", "2/3", 0.3169]], "relaxed_in": "r²SCAN", "starting_structure": "a calculated one from the Alexandria database"}, "ground_state": {"method": "r²SCAN", "program": "dft", "energy_above_hull_meV_per_atom": 254, "magnetic_order": "none"}, "notes_on_the_results": {"notes": ["The longitudinal e is largest in size along the lattice's [1 −1 0], at −1.31 C/m². Of that, −1.20 comes from the electrons with the atoms held, and −0.11 from the atoms' shifts, which follow the vibration at 634 cm⁻¹ (65% N and 35% Cr, by kinetic energy).", "A plate's most nearly longitudinal thickness vibration has a coupling k² of up to 1.6%, with the plate's normal along the lattice's [1 −1 0]. Along it, the static permittivity with the cell held is 21.2, and the stiffness against stretching is 557 GPa. A shear thickness vibration's k² is up to 4.5%, with the normal along a. Its motion is along (x, y, z) = (0.00, 1.00, 0.00), with an e of 1.31 C/m² in size and a stiffness at zero field of 194 GPa. The static permittivity along that normal is 21.2.", "In a film that its substrate holds in the plane, the transverse coefficient e₃₁,f, which is the charge on its faces for a stretch in the plane, is up to 1.71 C/m² in size, with the film's normal along the lattice's [1 −1 0]. With that normal, e₃₁,f is +1.71 C/m² for a stretch along (x, y, z) = (0.50, 0.87, 0.00), against +0.35 for one across that. Of the +1.71, +1.56 comes from the electrons with the atoms held, and +0.15 from the atoms' shifts, which follow the vibration at 634 cm⁻¹ (65% N and 35% Cr, by kinetic energy). The harvesting figure e₃₁,f²/ε is up to 15.3 GPa, with the normal along the lattice's [1 −1 0], where the film's relative permittivity is 21.6.", "In size, the largest longitudinal d is 3.4 pC/N, along the lattice's [1 −1 0]. The largest voltage coefficient g of a plate with electrodes on its faces, which is d over the free crystal's permittivity, both along its normal, is 17.2 mV m/N, along the lattice's [1 −1 0]. The largest shear coefficient of any cut is 6.8 pC/N in size, with the field along a, and the shear in a plane that contains the field. The crystal isn't polar, so an equal pressure on all sides gives no polarisation.", "The remaining notes are on the crystal's structure and ground state.", "Another structure of this formula, one built by analogy in space group P6_3/mmc, lies 18 meV per atom below the crystal.", "At its size, the gap in r²SCAN is typically 20 to 40% too narrow, by our tests, and can be under half the real one."]}, "run_times": {"this_property": ["r²SCAN DFPT Γ-point phonons, permittivity and Born charges with their ground state (3 atoms, 1,296 k-points, further k-points of its own for the field's response): 13 s on 4 vCPUs (AMD EPYC).", "r²SCAN single point with Berry-phase polarisation, 5 runs (3 atoms, 3,468 k-points): 11 to 30 s each on 4 vCPUs (AMD EPYC), summing to 91 s.", "Together these used 6.9 vCPU-minutes."]}}